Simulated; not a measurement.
{"material": "amorphous Ge₁₅Sb₁₂Se₄₇Te₂₆", "family": "infrared chalcogenide glasses", "design": {"base": "Se", "second": "Ge", "second_percent": 15, "third": "Sb", "third_percent": 12, "fourth": "Te", "fourth_percent": 26}, "nominal_atomic_percent": {"Ge": 15.0, "Sb": 12.0, "Se": 47.0, "Te": 26.0}, "method": "One cell of this glass, which learned potentials quenched from the melt and DFT then relaxed. One cell's values scatter about the glass's. The melts were cooled under a load, which was chosen to bring six trial glasses near their measured densities. So fast a quench leaves more disorder than a real glass has, and the composition may really crystallise or unmix. VASP then calculated the cells in r²SCAN+rVV10 at one k-point, without spin. A cell counts as relaxed if no force is over 0.15 eV/Å. A learned potential proposes how the ions follow a strain or a field, and directions in which it slides are pinned. That can leave one cell's modulus a fifth too high. The moduli are Voigt's averages, an upper bound. Neighbours are counted within 0.4 Å of the sum of their covalent radii but not across four-membered rings, and their means are over the atoms. The mean bond length averages each kind of bond's median. The formation energy is from the elements' crystals and molecules, whose runs had their own cutoff and k-meshes, with no correction. The electrons' responses are plain r²SCAN's. The spectrum is of independent electrons on a finer mesh, with the empty bands raised by HSE06's shift. Tauc's line is fitted where α is 100,000 to 400,000 per cm. The index is at 1550 nm, from that spectrum alone. The index leaves out the defects' absorption, below the Tauc gap or under 0.25 eV in r²SCAN. A nearly gapless cell's index can be a fifth from the others'.", "check_against_measurements": {"summary": "Against measurements on chalcogenide films and glasses, this method's mean error, and its root-mean-square error in a change, were: density 3% low and 4% (32 cases, and 1 with no value); Young's modulus 14% low and 20% (32 cases); index 7% high and 11% (18 cases); dielectric constant κ 4% high and 24% (8 cases, and 2 with no value); Tauc gap 22% low and 29% (27 cases). Over amorphous materials of all sorts, they were 1% high and 2% for 50 bond lengths, and 1% high and 13% for 53 coordination numbers. Between like materials the Tauc gap did no better than predicting no change. There were too few cases to judge dielectric constant κ. No formation energy or thermal conductivity was compared.", "properties": {"density": {"bar": "met", "least_change_taken_as_resolved": "10%"}, "Young's modulus": {"bar": "missed, with an error in a change of 20%, against a bar of 13% and 44% for predicting no change", "least_change_taken_as_resolved": "22%"}, "refractive index": {"bar": "missed, with an error in a change of 11%, against a bar of 3.5% and 22% for predicting no change", "least_change_taken_as_resolved": "13%"}, "mean bond length": {"bar": "missed, with an error in a change of 2.7% among films, against a bar of 2% and 22% for predicting no change", "least_change_taken_as_resolved": "4%"}, "mean coordination number": {"bar": "missed, with an error in a change of 13% (15% among films), against a bar of 10% and 69% for predicting no change", "least_change_taken_as_resolved": "17%"}}, "failed": {"Tauc gap, between like materials": "an error in a change of 29%, against a bar of 9% and 24% for predicting no change"}}, "atoms_in_the_cell": {"Ge": 15, "Sb": 12, "Se": 47, "Te": 26}, "density_g_per_cm3": 4.864, "youngs_modulus_gpa": 15.684, "mean_coordination": 2.46, "mean_bond_length_angstrom": 2.553, "formation_energy_ev_per_atom": -0.1, "refractive_index": 3.211, "tauc_gap_ev": 1.058, "bulk_modulus_gpa": 13.66, "shear_modulus_gpa": 5.993, "hse06_gap_between_levels_at_gamma_ev": 0.259, "failures": ["It gave no response to a field. Its gap in r²SCAN is under 0.25 eV, which is too narrow for a finite field."], "structure_from_the_learned_potential": {"cubic_cell_side_angstrom": 14.915, "positions_angstrom": {"Ge": [[9.119, 2.86, 13.557], [3.15, 7.0, 4.364], [13.737, 11.332, 9.319], [5.403, 5.884, 2.589], [12.964, 5.111, 3.596], [7.267, 11.545, 9.482], [6.545, 0.329, 2.051], [6.686, 8.727, 10.769], [2.514, 12.853, 5.063], [5.811, 7.461, 14.066], [7.588, 6.475, 8.04], [10.438, 9.984, 2.139], [0.292, 7.252, 5.295], [8.46, 8.649, 0.253], [10.719, 12.342, 9.555]], "Sb": [[10.208, 5.493, 5.917], [11.444, 0.616, 11.84], [14.866, 14.05, 2.561], [4.316, 11.136, 2.826], [11.585, 4.814, 11.552], [11.915, 11.941, 4.395], [4.374, 13.125, 11.34], [5.188, 4.135, 8.235], [4.192, 0.773, 14.628], [12.268, 3.183, 0.523], [6.479, 1.963, 11.259], [5.419, 0.736, 5.323]], "Se": [[3.702, 14.11, 6.725], [9.479, 7.818, 2.211], [8.083, 6.899, 13.607], [14.323, 1.416, 10.333], [0.542, 11.832, 10.915], [4.795, 7.8, 11.943], [12.645, 4.125, 9.251], [8.624, 1.512, 2.075], [5.219, 6.706, 7.929], [4.074, 0.798, 11.553], [8.723, 7.602, 6.289], [9.501, 3.212, 11.223], [13.65, 8.79, 6.206], [5.782, 9.799, 8.83], [9.689, 13.649, 11.218], [12.579, 13.187, 8.295], [4.468, 5.912, 0.36], [13.183, 3.287, 12.913], [7.819, 4.121, 7.737], [10.093, 4.587, 14.838], [5.373, 4.231, 10.804], [2.309, 7.288, 6.57], [9.909, 10.495, 14.771], [3.323, 10.631, 5.185], [3.787, 4.743, 3.924], [9.074, 11.721, 7.956], [0.183, 13.103, 5.286], [6.12, 13.986, 0.082], [12.746, 10.161, 2.645], [3.107, 13.483, 2.87], [4.693, 1.756, 2.239], [14.64, 4.969, 5.305], [1.233, 7.734, 3.148], [11.855, 10.426, 10.442], [11.711, 6.997, 4.367], [6.223, 9.435, 0.397], [7.234, 0.53, 7.27], [5.194, 8.006, 3.76], [6.664, 13.824, 3.983], [13.454, 5.463, 1.293], [7.554, 5.042, 2.552], [6.743, 2.819, 13.734], [6.148, 13.626, 9.531], [10.189, 0.805, 14.14], [2.51, 10.022, 1.309], [8.375, 7.164, 10.171], [9.44, 11.392, 3.751]], "Te": [[1.247, 3.039, 2.145], [2.505, 2.04, 7.808], [0.153, 0.462, 8.159], [13.679, 7.625, 10.872], [0.936, 1.203, 4.212], [13.631, 14.062, 12.879], [14.527, 10.1, 14.092], [7.977, 2.875, 4.128], [1.098, 3.677, 11.415], [10.885, 1.993, 7.679], [0.1, 1.3, 0.299], [1.95, 5.903, 12.914], [11.792, 2.836, 3.703], [13.204, 1.711, 6.043], [12.011, 14.277, 2.823], [12.949, 7.973, 13.518], [1.793, 4.51, 8.866], [11.383, 6.235, 8.392], [0.416, 9.923, 7.824], [2.433, 12.577, 9.306], [9.318, 0.533, 5.8], [2.131, 13.614, 14.2], [12.972, 12.291, 0.031], [1.481, 7.884, 11.102], [7.887, 10.764, 11.873], [3.462, 11.193, 14.158]]}}, "structure_relaxed_by_dft": {"cubic_cell_side_angstrom": 14.843, "positions_angstrom": {"Ge": [[9.108, 2.972, 13.542], [3.077, 6.877, 4.418], [13.574, 11.252, 9.468], [5.389, 5.772, 2.645], [12.944, 5.122, 3.551], [7.089, 11.565, 9.413], [6.489, 0.288, 2.125], [6.601, 8.707, 10.749], [2.491, 12.72, 4.97], [5.838, 7.258, 13.995], [7.614, 6.572, 7.938], [10.523, 9.935, 1.952], [0.219, 7.239, 5.378], [8.567, 8.501, 0.105], [10.567, 12.384, 9.535]], "Sb": [[10.218, 5.618, 5.811], [11.351, 0.846, 11.644], [14.706, 13.886, 2.601], [4.303, 10.925, 2.783], [11.505, 4.982, 11.487], [11.756, 11.802, 4.472], [4.261, 12.973, 11.369], [5.381, 4.015, 8.149], [3.993, 0.736, 14.714], [12.314, 3.26, 0.463], [6.488, 1.834, 11.358], [5.405, 0.738, 5.404]], "Se": [[3.628, 13.966, 6.668], [9.733, 7.684, 1.982], [8.094, 6.74, 13.41], [14.297, 1.542, 10.155], [0.552, 11.462, 11.058], [4.757, 7.687, 11.926], [12.554, 4.28, 9.183], [8.559, 1.48, 2.087], [5.236, 6.614, 7.901], [4.086, 0.752, 11.79], [8.68, 7.698, 6.139], [9.381, 3.364, 11.207], [13.548, 8.898, 6.151], [5.614, 9.771, 8.832], [9.503, 13.883, 10.994], [12.517, 13.106, 8.33], [4.507, 5.71, 0.385], [13.191, 3.487, 12.785], [7.998, 4.213, 7.721], [10.103, 4.67, 0.021], [5.492, 4.126, 10.728], [2.261, 7.21, 6.642], [9.922, 10.426, 14.517], [3.311, 10.507, 5.167], [3.744, 4.627, 3.963], [8.941, 11.693, 7.924], [0.136, 12.95, 5.224], [5.993, 13.926, 0.139], [12.785, 10.253, 2.588], [3.056, 13.279, 2.757], [4.696, 1.763, 2.392], [14.475, 4.938, 5.392], [1.166, 7.667, 3.221], [11.617, 10.46, 10.556], [11.762, 7.089, 4.258], [6.307, 9.186, 0.45], [7.269, 0.54, 7.388], [5.102, 7.91, 3.773], [6.605, 13.716, 4.067], [13.623, 5.443, 1.298], [7.606, 5.107, 2.931], [6.747, 2.815, 13.785], [5.875, 13.602, 9.416], [10.274, 0.94, 14.051], [2.519, 9.806, 1.24], [8.414, 7.325, 10.051], [9.369, 11.211, 3.58]], "Te": [[1.355, 2.851, 1.911], [2.57, 1.971, 7.722], [0.171, 0.446, 8.024], [13.448, 7.749, 10.792], [0.983, 1.165, 4.105], [13.519, 14.069, 12.483], [14.322, 10.21, 14.118], [7.965, 2.78, 4.198], [1.438, 3.426, 11.335], [10.903, 2.018, 7.605], [14.815, 1.215, 0.187], [1.818, 5.858, 12.747], [11.581, 2.955, 3.576], [13.182, 1.711, 5.994], [11.878, 14.196, 2.974], [12.995, 7.908, 13.503], [1.809, 4.445, 8.792], [11.408, 6.414, 8.264], [0.319, 9.886, 7.924], [2.291, 12.51, 9.422], [9.319, 0.394, 5.866], [2.052, 13.423, 14.039], [12.76, 12.453, 14.637], [1.393, 7.549, 10.68], [7.672, 10.839, 11.839], [3.516, 11.065, 14.1]]}}, "run_times": ["melt and quench on a learned NEP in LAMMPS, and an anneal on PET-MAD-S 1.6, 6 runs (100 atoms): 1,100 to 1,349 s each on 4 vCPUs (AMD EPYC).", "r²SCAN+rVV10 relaxation in VASP, 6 runs (100 atoms): 616 to 1,722 s each on 16 vCPUs (AMD EPYC).", "r²SCAN response to a field in VASP (100 atoms): 1,303 s on 16 vCPUs (Intel Xeon).", "r²SCAN+rVV10 force constants in VASP (100 atoms): 837 s on 16 vCPUs (AMD EPYC).", "r²SCAN+rVV10 elastic constants in VASP, 6 runs (100 atoms): 761 to 1,040 s each on 16 vCPUs (AMD EPYC, Intel Xeon).", "HSE06 levels in VASP, 4 runs (100 atoms): 176 to 271 s each on 16 vCPUs (AMD EPYC).", "r²SCAN optical spectrum in VASP, 4 runs (100 atoms): 821 to 861 s each on 16 vCPUs (AMD EPYC).", "r²SCAN response to a field in VASP, with no result, 3 runs: 78 to 6,042 s each on 16 vCPUs (AMD EPYC, Intel Xeon)."]}